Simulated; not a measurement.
{"property": "core-level binding energies and their shifts (XPS)", "surface": "bare β-Si₃N₄(0001)", "species": "AcOH (acetic acid), adsorbed whole. 1 of its O is bonded to 1 Si of the surface; 1 of its C is bonded to 1 N of the surface.", "structure_from": "r²SCAN+rVV10 in our DFT code relaxed it, after a search with a learned potential. It's the lowest structure found in which the adsorbate stays whole, but the search also met a lower product of a reaction. In that functional it lies at -2.87 eV from the clean slab and the free adsorbate.", "series": ["Core levels after adsorption of AcOH on β-Si₃N₄(0001), changing how the surface is ended"], "slab": "The slab was cut from the bulk crystal, with five atomic planes. Its lowest layers are held at the bulk's places, and their cut bonds are capped with H. Its top was annealed with the learned potential PET-MAD-S 1.6, and r²SCAN+rVV10 then chose among several forms. Here its cell has 45 Si, 60 N, 22 H, 2 C and 2 O in all, on 1.50 nm², which makes 0.67 of the added species per nm². This is the cleaved face, whose threefold Si and twofold N atoms have states in the gap. The crystal's own narrow channels run straight through the slab, to its held back. The clean face is metastable, as a rearranged form of a slab of 123 atoms lies about 1.5 eV lower in r²SCAN+rVV10.", "definition": "A binding energy is the energy that takes one electron out of that atom's core shell, with the other electrons relaxed and the nuclei held, as in the main line of an X-ray photoelectron spectrum (XPS). It counts from the clean face's vacuum level, with the substrate's own lines held where they are on the clean face, as spectra are aligned in practice. A measured spectrum counts from the sample's Fermi level, and so lies several eV lower, so it's the distances between the lines here, the substrate's included, that compare with one. A shift is this line less the other, so that a positive one is a higher binding energy. Its initial-state part is the change in the depth of the shell's Kohn–Sham level without a hole, and its final-state part is the rest, which is negative where the hole is better screened. Satellites, multiplets and vibrations are left out.", "method": "Plane-wave PAW DFT in VASP 6.6.1, in r²SCAN, HSE06 and PBEsol, all on that one structure, with a cutoff of 450 eV, real-space projectors, Gaussian smearing of 0.05 eV, the Γ point, and the Coulomb kernel cut off across the vacuum. The PAW files are Si_GW, N_GW, H, C and O. Each energy is the difference of two self-consistent total energies, with and without the hole (ΔSCF). The hole is spherical and has no spin, and the rest of the core is frozen. The runs have no spin. The electron leaves the slab. Our own classical correction turns the thin slab, with a hole in every cell, into a thick solid with one hole. It treats the hole as a charge in a layered dielectric (after Komsa and Pasquarello, Phys. Rev. Lett. 110, 095505, 2013), whose permittivity is the slab's own answer to a field in r²SCAN. With a hole the bands' fillings are held, with few or no empty bands, so VASP's warnings of too few bands and of their order are expected. The energy is minimised until a step gains under 3 meV, or for at most 16 steps (twice, if those still gain over 30), in PBEsol from the ground state's orbitals, and then in each other functional from the last one's. That aims at the state which grows out of the ground state, though where the hole pulls an empty level down, electrons can drift into it. Charges are Bader's, from critic2, and count the hole's own. They're only a rough guide to a shift, since a hole makes its atom's basin swell, and the border between two atoms of one element moves easily. So a species' gain of Bader electrons overstates what the hole draws from the slab, most of all where its atom is bonded to the surface. A bond here is a distance within about 0.4 Å of the sum of two covalent radii.", "scale": "The calculation gives only differences, so each functional is made to match one measured line of each element, which no shift depends on: O 1s at 539.9 eV in H2O gas (as given by Ozaki et al., 2016); C 1s at 290.84 eV in CH4 gas (as given by Wang and Chong, 2025); Si 2p3/2 at 107.1 eV in SiH4 gas (our estimate from the 107.3 eV that Ozaki et al., 2016 give for Si 2p, which we take for the doublet's centre); N 1s at 405.52 eV in NH3 gas (as given by Jana and Herbert, 2023).", "known_errors": "Our lab check was on OH, water and small molecules on oxides, half of them on TiO₂. r²SCAN missed 14 measured shifts between two lines of one element in one sample by 0.30 eV on average, or 11% of their mean size (HSE06 by 0.31 eV and PBEsol by 0.29 eV), and by 1.1 at most, and had the right sign in 14 of the 14 of 0.2 eV or more. It missed 4 distances between lines of unlike elements by 0.34 eV on average, or 0.16% (HSE06 by 0.26 eV and PBEsol by 0.53 eV), and by 0.5 at most. That met our own marks. It had no case like this one, with such a species on this sort of substrate, so these values' errors may be larger. On the molecules by which we chose the PAW files, r²SCAN's shifts differed on average from those of all-electron PySCF, whose whole core relaxes, by 0.03 eV for O (2%; 8 molecules; 0.05 eV in the final-state part alone), 0.05 eV for C (1%; 10 molecules; 0.03 eV in the final-state part alone), 0.18 eV for Si (7%; 6 molecules; 0.11 eV in the final-state part alone) and 0.04 eV for N (1%; 8 molecules; 0.02 eV in the final-state part alone). In tests on a few insulators and semiconductors, a line moved by 0.03 eV on average and 0.16 at most with the holes twice as far apart, at the same coverage (21 holes, in PBEsol); by 0.03 eV on average and 0.10 at most with a thicker slab (9 holes, in PBEsol); by 0.01 eV on average and 0.08 at most with a finer k-mesh (15 holes, in PBEsol); by 0.03 eV on average and 0.13 at most with a cutoff of 600 eV and exact projectors (9 holes, in r²SCAN). Between our thin slabs of one compound, the distance of the substrate's own lines from each other varies by up to about 0.4 eV (0.7 in SrTiO₃). No shift of a surface species from a free molecule was checked against measurements, and such a one also has the error of the face's vacuum level. The lines are for this coverage, and include the field of the species in the other cells. In three PBEsol tests outside metals, a quarter of the coverage moved a line by 0.14 to 0.37 eV, or 14 to 27% of the species' change to the vacuum level. A line also depends on its structure: bonds 0.02 Å shorter moved one molecule's Hf 4f by 0.22 eV.", "substrate": {"about": "Its own lines are of a hole on one atom near the clean slab's middle, which is only 3 Å under its outermost atoms, moved by their initial-state shifts to the mean of that element's atoms there.", "binding_energy_eV": {"Si 2p3/2": {"r²SCAN": 106.81, "HSE06": 106.81, "PBEsol": 106.73}, "N 1s": {"r²SCAN": 402.64, "HSE06": 402.66, "PBEsol": 402.81}}, "standard_deviation_of_those_atoms'_levels_in_r²SCAN_eV": {"Si": 0.15, "N": 0.25}, "electronic_permittivity_in_the_slab's_middle_in_r²SCAN": 4.3, "change_of_the_vacuum_level_from_the_clean_face's_in_r²SCAN_eV": -0.08}, "lines": [{"line": "O 1s", "atom": "O1", "which_is": "O in AcOH, bonded to C, and to Si of the surface", "atoms_like_it_with_itself": 1, "bond_lengths_ang": {"C": [1.39], "surface Si": [1.65]}, "height_over_the_clean_face's_outermost_heavy_atom_ang": 0.9, "binding_energy_eV": {"r²SCAN": 537.36, "HSE06": 537.3, "PBEsol": 537.45}, "shifts": [{"from": "free AcOH's O bonded to C", "eV": {"HSE06": -0.89, "PBEsol": -0.81}, "initial-state_part_in_r²SCAN_eV": 0.89, "final-state_part_in_r²SCAN_eV": -1.72}], "in_r²SCAN": {"bader_charge_without_and_with_the_hole_e": [-1.4, -0.8], "species'_gain_of_bader_electrons_with_the_hole": 0.31, "correction_for_the_hole's_images_already_included_eV": 1.99}}, {"line": "C 1s", "atom": "C2", "which_is": "C in AcOH, bonded to 2 O and C, and to N of the surface", "atoms_like_it_with_itself": 1, "bond_lengths_ang": {"O": [1.38, 1.39], "C": [1.52], "surface N": [1.52]}, "height_over_the_clean_face's_outermost_heavy_atom_ang": 1.1, "binding_energy_eV": {"r²SCAN": 294.6, "HSE06": 294.73, "PBEsol": 294.54}, "shifts": [{"from": "free AcOH's C bonded to 2 O and C", "eV": {"r²SCAN": -0.66, "HSE06": -0.74, "PBEsol": -0.62}, "initial-state_part_in_r²SCAN_eV": 1.48, "final-state_part_in_r²SCAN_eV": -2.14}], "in_r²SCAN": {"bader_charge_without_and_with_the_hole_e": [1.46, 0.33], "species'_gain_of_bader_electrons_with_the_hole": 0.64, "correction_for_the_hole's_images_already_included_eV": 2.02}}, {"line": "O 1s", "atom": "O3", "which_is": "O in AcOH, bonded to H and C", "atoms_like_it_with_itself": 1, "bond_lengths_ang": {"H": [0.97], "C": [1.38]}, "height_over_the_clean_face's_outermost_heavy_atom_ang": 1.5, "binding_energy_eV": {"r²SCAN": 538.02, "HSE06": 538.0, "PBEsol": 538.02}, "shifts": [{"from": "free AcOH's O bonded to H and C", "eV": {"r²SCAN": -2.12, "HSE06": -2.15, "PBEsol": -2.12}, "initial-state_part_in_r²SCAN_eV": -0.56, "final-state_part_in_r²SCAN_eV": -1.56}], "in_r²SCAN": {"bader_charge_without_and_with_the_hole_e": [-1.2, null], "species'_gain_of_bader_electrons_with_the_hole": 0.29, "correction_for_the_hole's_images_already_included_eV": 2.05}}, {"line": "C 1s", "atom": "C4", "which_is": "C in AcOH, bonded to 3 H and C", "atoms_like_it_with_itself": 1, "bond_lengths_ang": {"H": [1.09, 1.09, 1.1], "C": [1.52]}, "height_over_the_clean_face's_outermost_heavy_atom_ang": 2.1, "binding_energy_eV": {"r²SCAN": 290.4, "HSE06": 290.43, "PBEsol": 290.38}, "shifts": [{"from": "free AcOH's C bonded to 3 H and C", "eV": {"r²SCAN": -1.18, "HSE06": -1.18, "PBEsol": -1.18}, "initial-state_part_in_r²SCAN_eV": 0.31, "final-state_part_in_r²SCAN_eV": -1.49}], "in_r²SCAN": {"bader_charge_without_and_with_the_hole_e": [-0.01, -1.11], "species'_gain_of_bader_electrons_with_the_hole": 0.22, "correction_for_the_hole's_images_already_included_eV": 2.18}}, {"line": "Si 2p3/2", "atom": "Si5", "which_is": "surface Si bonded to 3 N, and to O of the species", "atoms_like_it_with_itself": 1, "bond_lengths_ang": {"N": [1.63, 1.77, 1.83], "species O": [1.65]}, "height_over_the_clean_face's_outermost_heavy_atom_ang": -0.2, "binding_energy_eV": {"r²SCAN": 106.58, "HSE06": 106.59, "PBEsol": 106.5}, "shifts": [{"from": "the substrate's own line", "eV": {"r²SCAN": -0.23, "HSE06": -0.23, "PBEsol": -0.22}, "initial-state_part_in_r²SCAN_eV": -0.42, "final-state_part_in_r²SCAN_eV": 0.19}], "in_r²SCAN": {"bader_charge_without_and_with_the_hole_e": [3.1, 3.1], "correction_for_the_hole's_images_already_included_eV": 1.85}}, {"line": "N 1s", "atom": "N6", "which_is": "surface N bonded to 2 Si, and to C of the species", "atoms_like_it_with_itself": 1, "bond_lengths_ang": {"Si": [1.65, 1.77], "species C": [1.52]}, "height_over_the_clean_face's_outermost_heavy_atom_ang": -0.3, "binding_energy_eV": {"r²SCAN": 403.79, "HSE06": 403.87, "PBEsol": 403.9}, "shifts": [{"from": "the substrate's own line", "eV": {"r²SCAN": 1.15, "HSE06": 1.21, "PBEsol": 1.09}, "initial-state_part_in_r²SCAN_eV": 1.12, "final-state_part_in_r²SCAN_eV": 0.03}], "in_r²SCAN": {"bader_charge_without_and_with_the_hole_e": [-1.91, -1.52], "correction_for_the_hole's_images_already_included_eV": 1.88}}], "agreement_of_the_functionals": {"shifts_whose_sign_they_agree_on": 6, "shifts_whose_sign_they_disagree_on": 0, "their_mean_span": "0.06 eV, or 6% of the shifts' mean size"}, "clean_face's_top_atoms'_binding_energies_in_r²SCAN_eV": ["N bonded to 3 Si, 0.0 Å deep: 404.16", "Si bonded to 3 N, 0.5 Å deep: 107.24", "N bonded to 2 Si, 0.2 Å deep: 401.74", "Si bonded to 4 N, 1.6 Å deep: 106.64", "N bonded to 3 Si, 1.7 Å deep: 402.12", "N bonded to 3 Si, 1.7 Å deep: 402.98"], "structure": {"about": "In Å, with z along the outward normal. The atoms with lines are numbered, and the rest of the species and the slab's nearest atoms follow.", "cell_ang": [[13.158, 0.0, 0.0], [-6.579, 11.395, 0.0], [0.0, 0.0, 21.0]], "atoms": ["O1 0.00 0.00 0.00", "C2 -1.29 0.50 0.13", "O3 -2.14 -0.50 0.56", "C4 -1.33 1.63 1.13", "Si5 1.17 0.12 -1.16", "N6 -1.76 1.06 -1.21", "H -2.36 1.99 1.27", "H -0.68 2.45 0.80", "H -0.98 1.27 2.10", "H -1.93 -1.31 0.07", "N 2.14 1.42 -1.19", "Si -2.69 2.41 -1.42", "Si -1.40 0.11 -2.67", "N 0.29 -0.09 -2.68", "N 2.17 -1.39 -0.95", "N -0.24 -2.93 -1.15", "N -2.15 -1.43 -2.57", "N -2.20 3.39 -2.68", "N -1.91 0.99 -4.09", "N -4.33 2.34 -0.94", "Si 2.70 2.14 -2.55", "N -4.35 -2.42 -1.16", "Si 1.23 -0.02 -4.11", "Si 1.35 -2.83 -1.39", "N -0.21 4.70 -1.17", "Si 3.82 -1.43 -1.43", "Si -1.13 -2.85 -2.57", "N -4.49 0.02 -2.65", "Si -3.87 -1.63 -2.57", "N 2.21 1.39 -4.10", "Si -2.63 2.56 -4.15", "Si -5.22 0.90 -1.40", "N 2.24 -1.44 -4.10", "N 4.35 -0.39 -2.67"]}, "run_times": ["the ground state of a slab in VASP, in PBEsol and then r²SCAN and then HSE06, with its answer to a field (131 atoms): 1,490 s on 16 vCPUs (AMD EPYC).", "a core hole of a slab in VASP, in PBEsol and then r²SCAN and then HSE06, 6 runs (131 atoms): 571 to 1,139 s each on 16 vCPUs (AMD EPYC, Intel Xeon)."]}